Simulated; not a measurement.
{"property": "capture of carriers at a defect's level", "host": "zinc-blende GaAs", "formula": "GaAs", "space_group": "F-43m", "defect": "Ir on a site of Ga", "symbol": "Ir_Ga", "level": "(+2/+1)", "series": ["Capture at the levels of Ir_Ga in zinc-blende GaAs", "Capture at the (+2/+1) level of Ir_Ga in zinc-blende GaAs, alone and with a neighbouring defect", "Capture at the (+2/+1) level of defects on a site of Ga in zinc-blende GaAs", "Capture at the (+2/+1) level of Ir on a cation's site, in several hosts"], "method": "Every value is calculated by DFT, and not measured, in our plane-wave PAW DFT code. Each is under its method's name: the screened hybrid HSE06; DD-r²SCAN, which is r²SCAN with a share of 1/ε∞ = 0.086 of unscreened exact exchange; the middle-range hybrid HISS; or plain r²SCAN, whose gap is too narrow. The cell has 216 sites, on r²SCAN's lattice, with one mean-value k-point and smooth cutoffs centred on 330 eV (HSE06 and HISS) and 570 eV (DD-r²SCAN and r²SCAN). The defect's runs and the band edges take large frozen cores for As. Each charge's start came from a search of many sites, shapes and spins in r²SCAN and HSE06. HSE06 relaxed those starts. To find two states that a downhill path joins, one charge's structure is then given the other charge and relaxed. Each method relaxed both states at those spins, and followed each along the line through the minima, with closed shells kept unpolarised. Lower electronic states were searched for at both minima's structures, and not at the other points. The points take a looser SCF tolerance than the default, which moved a test's energy by under 0.2 meV. Where the carrier leaves its orbital on the defect, the difference of the two curves is extended as a straight line. Levels have Kumagai and Oba's correction (Phys. Rev. B 89, 195205), and count from that method's own band edges. The ions beyond the cell are added, as a second vibration that a point charge displaces, to the relaxation energies, Huang–Rhys factors, light, barriers and cross-sections. Cross-sections follow Alkauskas, Yan and Van de Walle (Phys. Rev. B 90, 075202), on each method's anharmonic curves. All take HSE06's electron–phonon coupling with the bands within 26 meV of the edge, uncorrected for the cell's charge, and a point charge's Sommerfeld factor at HSE06's harmonic mean mass. That analysis is by our own code. There is no spin–orbit coupling, dispersion term, vibrational entropy or narrowing of the gap by vibrations.", "lab_check": {"result": "This kind missed most of the marks that were set before it was compared with measurements. Only its levels passed. The figures are HSE06's, mostly for Si, Ge and GaN, and no gate oxide or silicon nitride was checked.", "levels": "Passed in HSE06 and DD-r²SCAN, and missed in the other two. 55 of 57 were found, and missed by 0.13 eV on average (10% of the gap), and by up to 0.67. DD-r²SCAN's missed by 0.13, HISS's by 0.18 and r²SCAN's by 0.28. Differences within a host missed by 0.14 eV, which is 90% of their mean size, though those over 0.2 eV had the right sign in 93% of pairs. The only three in oxides (Ga₂O₃ and ZnO) were all about 0.4 eV too shallow (34 to 71% of their depth). HSE06's gaps of GaN and AlN are 8% too narrow, and the other hybrids' 5 to 16% too wide. Oxides' gaps may be further off.", "relaxation_energies": "Missed. 20 were too large by 0.17 eV on average (53% of the measured mean), as an offset and not a factor, and the other hybrids' were larger still. In GaN about 0.07 eV of that comes from how the measured ones are defined. Changes within a host were good to 28%, and those over 0.1 eV had the right sign in 96% of pairs. Ten phonon energies were 37% too low, largely as they leave out the ions beyond the cell.", "light": "Missed. All 16 energies were too low, by 0.45 eV on average (17%; DD-r²SCAN's missed by 12% and HISS's by 11%) and by up to 1.3 in ZnO, though changes over 0.2 eV within a host all had the right sign. Ten widths in GaN were within 11% on average, but their order was unreliable.", "cross_sections": "Missed badly. 30 of 44 got a value. The 16 that release under three times their relaxation energy were off by a median factor of 10, and by up to 10⁵. The other 14 were off by a median factor of about 6,000, and by up to 10¹⁰ or more, nearly all too low, as were all 7 at attractive centres.", "barriers": "Missed. The cross-sections' own had a value for only 11, which missed by 0.02 eV on average, or as much as their size. Of the 16 classical barriers on the curves, 8 were under 0.1 eV, and the rest were 0.12 to 2.3 eV. So a high barrier or a small cross-section here doesn't show that the real capture is slow."}, "known_error": "A random sample, of 69 levels of 25 defects, was repeated in HSE06 in a cell about twice as large, at one k-point. In gaps over 2 eV the levels moved by 0.3% of the gap on average, the relaxation energies by 1.5% of their mean and the barriers by 5% of theirs. In narrower gaps those were 1.3%, 7% and 27%, the last mostly in a few cases. Cross-sections typically moved under twofold, but at worst by over 10⁵ (in Ge). By the later, fuller set of those repeats, about one in nine distances between the minima, and one in seven Huang–Rhys factors, moved by 10% or more. Searching 26 crossings in all coordinates changed their barriers by about 20% of their mean, and lowered 5 by over 0.1 eV. In a small cell, VASP's HSE06 repeated 172 sums of the two relaxation energies to 0.3% of their mean in the wider gaps, and to 0.5% in the narrower. In one more it ended in another electronic state, and was 55% higher. A barrier that rests on an extended curve is rough. Searching 47 defects again, with three times the random moves, found a state that was over 0.1 eV lower at 5 of their 154 stable charges (3%), all in oxides.", "definitions": "Q is the mass-weighted distance along the straight line from the higher charge's minimum (x = 0) to the lower's (x = 1). A charge's relaxation energy is its energy at the other's structure above its own minimum. Its phonon energy is from the cell's curvature along Q about that minimum, and its Huang–Rhys factor counts the phonons in its relaxation. A barrier on the curves is the least classical energy at which the two states meet, with the carrier at its band's edge. Tunnelling or a crossing off the line can make a real activation energy far lower, and a repulsive centre's field adds to it. Marcus's is (released − λ)²/4λ, for the mean relaxation energy λ, where the two are within twofold. A capture is inverted if it releases more than the final charge's relaxation energy. Light's energies are vertical ones, between the level and that band's edge. They're given where they lie in the gap and both charges keep the carrier on the defect, and don't show that it glows. A width is at half height, for a Gaussian. It takes one vibration along the line for all those in the cell, and so is narrower than they would give wherever soft and stiff ones both take part. A cross-section is for direct capture by many phonons alone, into one final structure, and is the coefficient over √(3kT/m), with the density-of-states mass. It leaves out capture through excited or hydrogen-like states, other vibrations, Auger capture and light, so a real one can be far larger. The carrier is taken to be in its band, though many oxides trap holes by themselves. A host's atom between the sites, with an empty site beside it, has sometimes just swung aside by about 1 Å, with its bonds whole. A small v is a vacancy.", "notes_with_values_in_HSE06_unless_they_name_another_method": ["Some of these results are doubtful; see the notes after them."], "band_gap_eV": {"HSE06": 1.35, "DD-r²SCAN": 1.35, "HISS": 1.72, "r²SCAN": 0.96}, "level_above_valence_band_eV": {"HSE06": 0.11, "DD-r²SCAN": 0.13, "HISS": 0.12, "r²SCAN": 0.03}, "distance_between_the_minima_u½Å": {"HSE06": 2.59, "DD-r²SCAN": 2.37, "HISS": 2.57, "r²SCAN": 2.29}, "longest_move_of_an_atom_Å": {"HSE06": 0.12, "DD-r²SCAN": 0.1, "HISS": 0.12, "r²SCAN": 0.1}, "part_of_each_relaxation_energy_from_ions_beyond_the_cell_eV": 0.01, "states": [{"charge": 2, "net_spin_μB": 0, "structure_in_HSE06": "One Ir lies on a 4-fold site of Ga, with 4 As at 2.37 Å.", "relaxation_energy_eV": {"HSE06": 0.15, "DD-r²SCAN": 0.14, "HISS": 0.17, "r²SCAN": 0.12}, "phonon_energy_meV": {"HSE06": 13, "DD-r²SCAN": 13, "HISS": 14, "r²SCAN": 13}, "Huang_Rhys_factor": {"HSE06": 11.0, "DD-r²SCAN": 9.4, "HISS": 11.0, "r²SCAN": 8.6}}, {"charge": 1, "net_spin_μB": 1, "structure_in_HSE06": "One Ir lies on a 4-fold site of Ga, with 4 As at 2.38 to 2.40 Å.", "relaxation_energy_eV": {"HSE06": 0.16, "DD-r²SCAN": 0.15, "HISS": 0.18, "r²SCAN": 0.13}, "phonon_energy_meV": {"HSE06": 13, "DD-r²SCAN": 14, "HISS": 15, "r²SCAN": 14}, "Huang_Rhys_factor": {"HSE06": 11.0, "DD-r²SCAN": 9.7, "HISS": 12.0, "r²SCAN": 8.8}}], "electron_capture": {"reaction": "Ir_Ga(+2) + e⁻ → Ir_Ga(+1)", "centre": "attractive", "energy_released_eV": {"HSE06": 1.24, "DD-r²SCAN": 1.21, "HISS": 1.6, "r²SCAN": 0.93}, "barrier_rests_on_an_extended_curve_in": "HSE06, DD-r²SCAN, HISS and r²SCAN", "barrier_on_the_curves_eV": {"HSE06": 1.75, "DD-r²SCAN": 1.85, "HISS": "over 2.5", "r²SCAN": 1.21}, "Marcus's_barrier_eV": {"HSE06": 1.93, "DD-r²SCAN": 2.05, "HISS": "over 2.5", "r²SCAN": 1.31}, "emitted_light_eV": {"HSE06": 1.08, "DD-r²SCAN": 1.07, "HISS": 1.42, "r²SCAN": 0.8}, "its_width_at_0_K_eV": {"HSE06": 0.12, "DD-r²SCAN": 0.11, "HISS": 0.13, "r²SCAN": 0.11}, "doubts_on_the_cross_section": "In HSE06 the capture releases over three times its relaxation energy, where one vibration gives far too little, and other routes usually take over. An attractive centre often captures much faster through its hydrogen-like states.", "direct_multiphonon_cross_section_at_300_K_cm²": {"HSE06": "under 1e-24", "DD-r²SCAN": "under 1e-24", "HISS": "under 1e-24", "r²SCAN": "under 1e-24"}, "in_HSE06": {"coupling_eV_per_u½Å": 0.0049, "coupling_taken_at": "Ir_Ga(+1)", "Sommerfeld_factor_at_300_K": 5.9}}, "hole_capture": {"reaction": "Ir_Ga(+1) + h⁺ → Ir_Ga(+2)", "centre": "repulsive", "energy_released_eV": {"HSE06": 0.11, "DD-r²SCAN": 0.13, "HISS": 0.12, "r²SCAN": 0.03}, "barrier_on_the_curves_eV": {"HSE06": 0.0, "DD-r²SCAN": 0.0, "HISS": 0.0, "r²SCAN": 0.02}, "Marcus's_barrier_eV": {"HSE06": 0.0, "DD-r²SCAN": 0.0, "HISS": 0.0, "r²SCAN": 0.02}, "absorbed_light_that_frees_the_carrier_eV": {"HSE06": 0.27, "DD-r²SCAN": 0.28, "HISS": 0.3, "r²SCAN": 0.15}, "direct_multiphonon_cross_section_at_300_K_cm²": {"HSE06": 2.2e-15, "DD-r²SCAN": 2.9e-15, "HISS": 2e-15, "r²SCAN": 5.2e-16}, "its_range_among_the_hybrids_in_decades": 0.2, "in_HSE06": {"coupling_eV_per_u½Å": 0.016, "coupling_taken_at": "Ir_Ga(+2)", "Sommerfeld_factor_at_300_K": 0.13, "coefficient_at_300_K_cm³_per_s": 3.4e-08, "cross_section_cm²": {"150 K": 1.8e-15, "450 K": 2.2e-15}, "its_activation_energy_near_300_K_eV": 0.0}}, "agreement_between_methods": {"the_level_lies": {"in the gap's lower half": "HSE06, DD-r²SCAN, HISS and r²SCAN"}, "the_lower_barrier_on_the_curves_is": {"the hole's": "HSE06, DD-r²SCAN, HISS and r²SCAN"}, "the_electron's_capture_is": {"inverted": "HSE06, DD-r²SCAN, HISS and r²SCAN"}, "the_hole's_capture_is": {"not inverted": "HSE06, DD-r²SCAN, HISS and r²SCAN"}, "range_of_λ_among_the_hybrids_as_percent_of_its_mean": 21}, "atoms_in_HSE06": {"orbital_that_takes_the_carrier": "By Löwdin's projections at x = 0.5 and one k-point, which can make like atoms differ, it has 29% on Ir1 (mostly d) and 24% on As1 (mostly p), and 8% on the half of the atoms that is furthest from the defect.", "bonds_and_near_distances_that_change_most_Å_from_+2_to_+1": ["Ga5–As1 2.528 → 2.480", "Ga4–As1 2.528 → 2.481", "Ga6–As1 2.528 → 2.481", "Ga2–As3 2.523 → 2.478", "As2–Ga3 2.523 → 2.478", "Ga1–As4 2.522 → 2.478"], "columns": "atom | place at x = 0, in Å from the defect's middle | move to x = 1, in Å | moments at x = 0 and 1, in μB | Bader charges likewise", "nearest_atoms": ["Ir1 | 0.00 0.00 0.00 | -0.05 0.05 -0.05 | 0.00 0.42 | -0.32 -0.30", "As1 | -1.37 1.36 -1.37 | -0.07 0.07 -0.07 | 0.00 0.14 | -0.41 -0.57", "As2 | 1.35 -1.35 -1.40 | 0.01 -0.01 0.07 | 0.00 0.04 | -0.43 -0.44", "As3 | -1.40 -1.36 1.35 | 0.07 -0.01 0.01 | 0.00 0.04 | -0.43 -0.44", "As4 | 1.35 1.40 1.35 | 0.01 -0.07 0.01 | 0.00 0.04 | -0.43 -0.44", "Ga1 | 2.83 -0.03 2.83 | 0.01 0.00 0.01 | 0.00 0.03 | 0.80 0.80", "Ga2 | 0.03 -2.83 2.83 | 0.00 -0.01 0.01 | 0.00 0.03 | 0.80 0.80", "Ga3 | 2.83 -2.83 0.03 | 0.01 -0.01 0.00 | 0.00 0.03 | 0.80 0.80", "Ga4 | -2.85 2.85 0.03 | -0.01 0.02 -0.04 | 0.00 0.01 | 0.80 0.80", "Ga5 | 0.03 2.85 -2.85 | -0.04 0.02 -0.02 | 0.00 0.01 | 0.80 0.80", "Ga6 | -2.85 -0.04 -2.85 | -0.01 0.04 -0.01 | 0.00 0.01 | 0.80 0.80"]}, "curves_in_HSE06": {"columns": "x | Q in u½Å | the cell's energy in eV above its own minimum, of Ir_Ga(+2) | of Ir_Ga(+1). Brackets mark a point that the curve leaves out, as one charge's electrons are changing their state there or before it, and a dash one that wasn't obtained.", "points": ["-4.48 | -11.61 | 2.583 | –", "-3.26 | -8.45 | 1.393 | –", "-2.13 | -5.52 | 0.598 | –", "-1.03 | -2.67 | 0.140 | –", "0.00 | 0.00 | 0.000 | 0.143", "0.25 | 0.65 | 0.009 | 0.081", "0.50 | 1.30 | 0.034 | 0.036", "0.75 | 1.94 | 0.075 | 0.009", "1.00 | 2.59 | 0.134 | 0.000", "1.98 | 5.14 | 0.521 | 0.144", "3.00 | 7.77 | (1.182) | 0.607", "4.01 | 10.41 | (1.911) | 1.404", "5.08 | 13.16 | – | 2.465"]}, "host_crystal": {"primitive_cell_Å": ["2.8340 -2.8341 0.0000", "-2.8340 0.0000 -2.8340", "2.8340 2.8341 0.0000"], "supercell_matrix": [[3, 6, 3], [3, 0, 3], [3, 0, -3]], "nearest_image_Å": 17, "means_over_directions_in_r²SCAN": {"optical_permittivity": 11.67, "static_permittivity": 13.6, "mean_longitudinal_optical_phonon_meV": 36}, "masses_of_one_band_and_valley_in_HSE06": {"electron": {"density_of_states": 0.061, "harmonic_mean": 0.061}, "hole": {"density_of_states": 0.58, "harmonic_mean": 0.13}}}, "notes_on_the_results": {"notes_with_values_in_HSE06_unless_they_name_another_method": ["In this host bonds that should be equal can come out slightly unequal. "]}, "run_times": ["HSE06 relaxation and search for lower electronic states in our DFT code, 3 runs (216 atoms): 34 to 39 s each on one H100.", "HSE06 in our DFT code: both charges' relaxations, the points of both curves, and the searches for lower electronic states (216 atoms): 383 s on one H100.", "HSE06 relaxation of the perfect supercell, and band edges in the primitive cell, in our DFT code (216 atoms): 11 s on one H200.", "HSE06 electron–phonon couplings with the band edges in our DFT code (216 atoms): 231 s on one H100.", "DD-r²SCAN in our DFT code: both charges' relaxations, the points of both curves, and the searches for lower electronic states (216 atoms): 673 s on one H100.", "DD-r²SCAN relaxation of the perfect supercell, and band edges in the primitive cell, in our DFT code (216 atoms): 19 s on one H200.", "HISS in our DFT code: both charges' relaxations, the points of both curves, and the searches for lower electronic states (216 atoms): 422 s on one H100.", "HISS relaxation of the perfect supercell, and band edges in the primitive cell, in our DFT code (216 atoms): 22 s on one H200.", "r²SCAN in our DFT code: both charges' relaxations, the points of both curves, and the searches for lower electronic states (216 atoms): 4,059 s on 32 vCPUs (AMD EPYC 9755).", "r²SCAN relaxation of the perfect supercell, and band edges in the primitive cell, in our DFT code (216 atoms): 72 s on 32 vCPUs (AMD EPYC)."]}